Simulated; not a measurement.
{"formula": "Mg3P2", "space_group": "Ia-3", "property": "point defect", "of": {"defect": "Ni on Mg's site"}, "method": {"name": "HSE06 supercell at one k-point, with the atoms held where r²SCAN left them after a search in PBEsol, and corrected for its size", "program": "VASP 6.6.1, with our DFT code for the band gap and the permittivities, and pydefect 0.10.1 for the correction", "known_error": "Twelve levels of V to Ni in five semiconductors, none an oxide or halide, lay 0.2 eV too near the valence band on average and up to 0.75."}, "notes": ["Where Ni has a partly filled d or f shell, its levels are less sure, since its structures and spins come from semilocal functionals, and a hybrid too can misplace such a shell.", "An electron that might trap itself beside it wasn't sought. Only the nearest neighbours are listed, so longer bonds may be left out.", "The remaining notes are on the crystal's structure and ground state.", "The gap in r²SCAN is typically 20 to 30% too narrow, by our tests."], "caution": "Some of these results are doubtful; see the notes after them.", "structure": {"cell": {"a": 12.011}, "sites": [["Mg", "48e", 0.1038, 0.1362, 0.6299], ["P", "8a", 0, 0, 0], ["P", "24d", 0.2737, 0, 0.25]], "relaxed_in": "r²SCAN", "starting_structure": "a measured one from the Crystallography Open Database"}, "values": {"host_band_gap_eV": 2.24, "stable_charges": [1, 0, -1], "transition_levels": [{"charges": "+1/0", "above_valence_band_eV": 0.13, "below_conduction_band_eV": 2.11}, {"charges": "0/-1", "above_valence_band_eV": 1.58, "below_conduction_band_eV": 0.66}]}, "ground_state": {"method": "r²SCAN", "program": "our DFT code", "energy_above_hull_meV_per_atom": 0, "magnetic_order": "none"}, "notes_on_the_results": {"notes": ["Charges from +4 to −2 were calculated, in a supercell of 80 atoms whose images lie 12.0 Å apart. There, at one mean-value k-point, away from Γ, VASP relaxed 35 defect structures with PBEsol, and then, with r²SCAN, the best at each charge that the defect held. A relaxation stops, often at its first step in the second functional, once it is predicted to gain under 4 meV more in the first or 8 meV in the second, and that gain is counted. One that runs out of steps may have up to 50 meV left. The size correction (after Kumagai and Oba) uses a static permittivity of 11.0.", "VASP then ran HSE06 on six of the defect's structures and on the perfect cell, with the atoms held. Those are the states that were stable in r²SCAN or might become so, with any other spin that lay lowest in PBEsol but that neither of the two could hold, and the hybrid hasn't tested any other charge. The valence-band top is the perfect cell's highest level, moved by r²SCAN's step from its k-point to the true top, and the gap of 2.2 eV is HSE06's by our DFT code.", "As the Fermi level rises through the gap, the defect's charge goes from +1 to 0, then −1. (+1/0) lies 0.13 eV above the valence-band top and 2.11 eV below the conduction-band bottom. (0/−1) lies 1.58 eV above the valence-band top and 0.66 eV below the conduction-band bottom.", "Counting from the valence-band top, the study from r²SCAN's energies, in the same gap, has (+2/+1) at 0.06 eV; (+1/0) at 0.59 eV; (0/−1) at 1.66 eV. Not all of that study's levels are settled.", "At a charge of 0, with two unpaired electrons and 88% of the atoms' spin on one Ni, it has 4 P at 2.43 to 2.46 Å, where Mg had 4 P at 2.53 to 2.63 Å. At a charge of −1, with one unpaired electron and 96% of the atoms' spin on one Ni, it has 3 P at 2.31 to 2.36 Å and 3 Mg at 2.66 to 2.79 Å, where Mg had 4 P at 2.53 to 2.63 Å (of which 1 P is now 3.31 Å away), and lies 0.8 Å off the site. At a charge of +1, with three unpaired electrons and 69% of the atoms' spin on one Ni, it has 4 P at 2.38 Å, where Mg had 4 P at 2.53 to 2.63 Å."]}, "run_times": {"this_property": ["Our DFT code, r²SCAN single point (40 atoms, 3×3×3 k-mesh): 14 s on 4 vCPUs (AMD EPYC).", "Our DFT code, HSE06 single point (40 atoms, 3×3×3 k-mesh): 93 s on 32 vCPUs (AMD EPYC).", "Our DFT code, r²SCAN single point with band energies (40 atoms, 3×3×3 k-mesh, bands at 4 k-points): 8 s on 16 vCPUs (AMD EPYC).", "Our DFT code, r²SCAN DFPT Γ-point phonons, permittivity and Born charges with their ground state (40 atoms, 3×3×3 k-mesh, further k-points of its own for the field's response): 2.4 min on 16 vCPUs (AMD EPYC).", "pydefect, finite-size charge corrections, 43 runs: 2 to 3 s each on 4 vCPUs, summing to 1.7 min.", "Its runs, timed or not, include those on the perfect crystal, and the semilocal search for the defect's structures."]}}